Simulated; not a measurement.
{"formula": "BaGeP2", "space_group": "C2/c", "property": "effective masses", "method": {"name": "r²SCAN+rVV10 without spin–orbit coupling or phonons, as the bare bands' conductivity masses, averaged over each edge's carriers at 300 K", "program": "The DFT code and BoltzTraP2 26.3.1", "known_error": "In our tests against HSE06 with spin–orbit coupling, r²SCAN's mean masses were 8% off for the electrons of 12 semiconductors and 13% off for the holes of nine, which were mostly too light."}, "notes": ["A carrier's mass is the harmonic mean over directions.", "The distance to the next band is the least at one k-point, among the states within 0.1 eV of the edge.", "Coordinates of k are in the reciprocal axes of the conventional cell."], "caution": "The crystal's structure or ground state is in some doubt; see the notes after the results.", "structure": {"cell": {"a": 10.617, "b": 10.615, "c": 14.821, "beta": 100.19}, "sites": [["Ba", "8f", 0.0357, 0.1866, 0.3958], ["Ba", "8f", 0.2162, 0.4366, 0.1128], ["Ge", "8f", 0.1032, 0.1885, 0.6644], ["Ge", "8f", 0.1455, 0.4375, 0.8343], ["P", "4e", 0, 0.4253, 0.25], ["P", "4e", 0, 0.948, 0.25], ["P", "8f", 0.0458, 0.3138, 0.9317], ["P", "8f", 0.2056, 0.0619, 0.5693], ["P", "8f", 0.2389, 0.187, 0.2506]], "relaxed_in": "r²SCAN+rVV10", "starting_structure": "a calculated one from the Alexandria database"}, "values": {"electron_mass_mₑ": 0.42, "electron_masses_by_direction_mₑ": {"at 3° from the normal to the ab plane": 0.84, "across that direction": 0.34}, "electron_density_of_states_mass_mₑ": 0.44, "effective_density_of_conduction_states_at_300_K_per_cm3": 7.3e+18, "conduction_bottom_at": "Γ", "distance_to_the_next_conduction_band_eV": 0.18, "hole_mass_mₑ": 1.2, "hole_masses_by_direction_mₑ": {"along b": 0.92, "at 3° from the normal to the bc plane": 0.93, "at 3° from c": 3.8}, "hole_density_of_states_mass_mₑ": 3.7, "effective_density_of_valence_states_at_300_K_per_cm3": 1.8e+20, "valence_top_at": "near k = (0.19, 0.17, −0.11)", "distance_to_the_next_valence_band_eV": 0.0}, "ground_state": {"method": "r²SCAN+rVV10", "program": "dft", "energy_above_hull_meV_per_atom": 25, "magnetic_order": "none"}, "notes_on_the_results": {"notes": ["The remaining notes are on the crystal's structure and ground state.", "At its size, the gap in r²SCAN+rVV10 is typically 20 to 40% too narrow, by our tests, and can be under half the real one."]}, "run_times": {"this_property": ["r²SCAN+rVV10 single point with band energies, 7 runs (32 atoms, 16 k-points): from 9 s (bands at 1 k-point) to 3.8 min (bands at 320 k-points) on 16 vCPUs (AMD EPYC), summing to 11 min.", "BoltzTraP2, band interpolation and Boltzmann transport (32 atoms, 13 bands, 688 irreducible k-points): 11 s on 4 vCPUs (Intel Xeon).", "Together these used 2.9 vCPU-hours."]}}